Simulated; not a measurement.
{"formula": "Sr5MgZn4", "space_group": "P4/mmm", "property": "relaxed structure and formation energy", "method": {"name": "r²SCAN", "program": "dft", "known_error": "On alloys and other crystals with few anions or none in our tests, it missed measured formation enthalpies by 0.05 eV per atom and volumes by 1.5% on average. Its competing phases and elements may have used any of our builds. Put on one zero, their energies agreed within 0.13 meV per atom in nine of ten, but about one magnetic run in fifty ended in another state."}, "notes": ["A learned potential took the relaxation's first steps, and DFT finished it. No distortion of lower symmetry was looked for, except any that an order of spins or orbitals brings, so the crystal may be unstable against one.", "The hull is built from a list of measured and predicted phases of these elements, in the same method. Most of those were relaxed by a learned potential and then loosely by DFT, which in a few left the potential's cell as it was.", "The states at the Fermi level are averaged over about 0.1 eV.", "A label such as Sr1 counts that element's sites, in the structure's order.", "The formation energy is relative to fcc Sr (ferromagnetic in r²SCAN, unlike the real metal; the moments lower that metal by about 8 meV per Sr atom), hcp Mg and hcp Zn.", "Our list of phases has no other structure of this formula, so none was compared."], "structure": {"cell": {"a": 3.905, "c": 20.126}, "sites": [["Sr", "1a", 0, 0, 0], ["Sr", "2g", 0, 0, 0.1924], ["Sr", "2g", 0, 0, 0.3826], ["Mg", "1d", 0.5, 0.5, 0.5], ["Zn", "2h", 0.5, 0.5, 0.0956], ["Zn", "2h", 0.5, 0.5, 0.2899]], "relaxed_in": "r²SCAN", "before_relaxation": {"source": "a calculated one from the Alexandria database", "space_group": "P4/mmm", "cell": {"a": 3.933, "c": 20.096}, "sites": [["Sr", "1a", 0, 0, 0], ["Sr", "2g", 0, 0, 0.1935], ["Sr", "2g", 0, 0, 0.386], ["Mg", "1d", 0.5, 0.5, 0.5], ["Zn", "2h", 0.5, 0.5, 0.0964], ["Zn", "2h", 0.5, 0.5, 0.2923]]}}, "values": {"formation_energy_eV_per_atom": -0.138, "energy_above_hull_meV_per_atom": 39, "cohesive_energy_eV_per_atom": 1.8, "band_gap_eV": 0.0, "states_at_fermi_level_per_eV_per_atom": 0.7, "unenhanced_sommerfeld_coefficient_mJ_per_K2_per_mol_of_atoms": 1.65, "density_g_per_cm3": 3.92, "volume_Å3_per_atom": 30.68, "magnetic_order": "none", "dimensions_of_bonding": 3, "is_polar": false, "nearest_neighbours_Å": {"Sr–Zn": 3.33, "Sr–Mg": 3.63}, "neighbours": {"Sr1": "8 Zn at 3.36 Å and 6 Sr (2 at 3.87 and 4 at 3.90 Å)", "Sr2": "8 Zn (4 at 3.38 and 4 at 3.39 Å) and 6 Sr (1 at 3.83, 1 at 3.87 and 4 at 3.90 Å)", "Sr3": "4 Zn at 3.33 Å, 4 Mg at 3.63 Å and 5 Sr (1 at 3.83 and 4 at 3.90 Å)", "Mg": "8 Sr at 3.63 Å", "Zn1": "8 Sr (4 at 3.36 and 4 at 3.38 Å)", "Zn2": "8 Sr (4 at 3.33 and 4 at 3.39 Å) [cube]"}, "shortest_distances_of_other_pairs_Å": {"Zn–Zn": 3.85, "Mg–Mg": 3.9}, "lowest_mixture_of_other_formulas": [{"formula": "SrZn", "space_group": "Pnma", "share_of_atoms": 0.8, "formation_energy_eV_per_atom": -0.201, "structure_is_from": "the Materials Project"}, {"formula": "SrMg2", "space_group": "P6_3/mmc", "share_of_atoms": 0.15, "formation_energy_eV_per_atom": -0.111, "structure_is_from": "the Materials Project"}, {"formula": "Sr", "share_of_atoms": 0.05}], "energy_above_that_mixture_meV_per_atom": 39}, "notes_on_the_results": {"notes": ["The relaxed crystal is itself among the listed phases, one from Alexandria.", "No lower state came from starting with parallel or opposed spins."]}, "run_times": {"relaxation_and_ground_state": ["The learned potential PET-MAD, first guess at the structure, which DFT may not use (10 atoms): 11 s on 4 vCPUs (Intel Xeon).", "r²SCAN single point, 9 runs (10 atoms): from 8 s (100 k-points, light settings) to 20 s (100 k-points, spin-polarised, light settings) on 4 vCPUs (AMD EPYC), summing to 2.4 min.", "r²SCAN single point, 2 runs (20 atoms, 50 k-points, spin-polarised, light settings): 7 to 8 s each on 16 vCPUs (AMD EPYC).", "r²SCAN relaxation (10 atoms, 128 k-points, 4 steps): 10 s on 16 vCPUs (AMD EPYC).", "r²SCAN single point with band energies (10 atoms, 144 k-points, bands at 96 k-points): 10 s on 16 vCPUs (AMD EPYC).", "Together these used 19 vCPU-minutes."]}}